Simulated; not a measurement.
{"fragment": "Zn(C2H5)(dmap)", "formula": "ZnC7H17NO", "abbreviations": {"dmap": "1-dimethylamino-2-propoxide, C5H12NO"}, "face": "Cu(111)", "about": "Part of a network of reactions for the thermal atomic layer deposition of Cu on itself. The slab was cut from the crystal at rev-vdW-DF2's lattice (a = 3.608 Å), and is 6.2 Å thick, with its lowest 50% of atoms held. In rev-vdW-DF2's tests of this slab with Cl, CO and an adatom, a finer k-mesh than the energies' moved an energy of adsorption by up to 0.02 eV (1.4%), a wider cell (where the site was the same) by 0.03 eV (2.2%), and more held layers by 0.04 eV (3.0%), where the percentages are of those energies' mean size.", "method": "Plane-wave PAW DFT. rev-vdW-DF2 made the structures and vibrations, from starts that learned potentials proposed, and r²SCAN+rVV10, optB88-vdW and RPBE are single points on those structures. optB88-vdW is close kin to rev-vdW-DF2, so their agreement shows little, and RPBE has no dispersion, so it binds large fragments too weakly. A star marks what is adsorbed. Each fragment is alone in its cell on a clean face, where a film that grows is crowded and rough. Energies are electronic, with no zero-point energy unless they say so. The slab is Cu100, with its lowest 50 atoms held, in a cell of 1.41 nm² by 25 Å, with a dipole correction. Its k-mesh is 2×2 shifted for structures and 3×3 shifted for energies, which are extrapolated from a Gaussian smearing of 0.2 eV. Each energy had a search for lower electronic states. rev-vdW-DF2's also tested for a magnet, and the other methods have spin only where it found one. Free molecules and solids were relaxed in rev-vdW-DF2 too, in cells and meshes of their own, and each method has one cutoff for them and the slab. Atoms count as bonded within 1.22 times the sum of their covalent radii plus 0.1 Å, and hollows of different stacking aren't told apart. Wavenumbers are with the slab held still, so by the reduced mass the stretch of a bond to one of its atoms is too low, by up to about half where that atom is much the lighter.", "search": "The learned potential PET-MAD relaxed 112 starts, which were made by docking it at random sites. It then tried 96 changes to the lowest. Another learned potential relaxed 144 more starts. DFT relaxed 4 of the proposed structures.", "known_errors": ["Against 9 binding energies of H, O and small molecules on Ru, Rh and Ir, derived from measurements, the mean absolute error was 0.33 eV (29% of the mean size) in rev-vdW-DF2, 0.49 (43%) in r²SCAN+rVV10, 0.33 (29%) in optB88-vdW and 0.29 (25%) in RPBE. In rev-vdW-DF2, all of them were too strong. RPBE's error is mostly that of NH₃ and two alkanes, which it binds too weakly or not at all. In rev-vdW-DF2, 7 differences between them of over 0.2 eV (0.61 on average) were 25% off, and 100% had the right sign. So rev-vdW-DF2 missed our pass mark (0.2 eV and 25%, with differences under 50% off and 85% right in sign). Trends between faces are barely tested. No measured case had a halogen, a precursor or a large ligand, or was on Mo or a compound.", "In all 26 whole reactions that were checked against tabulated enthalpies (of metal halides, carbonyls and RuO₄), all four methods put the way from the gaseous precursor to the film too far uphill, by a mean 1.6 to 1.9 eV a molecule (47% to 57% of the mean size). Their spread doesn't show this error, and how it's shared among the steps is unknown.", "A random 75 early fragments were searched again, about three times as hard and from another seed. In rev-vdW-DF2 that found a state over 0.1 eV lower (3% of a mean formation energy) in 6 of them, by at most 0.8 eV. The larger ones among them had had about 50 to 65 starts on PET-MAD, where later ones have 112."], "first_starts_that_became_something_else_on_PET-MAD": {"Zn(dmap)* + C2H5*": 3}, "adsorption_energy_eV": {"reaction": "Zn(C2H5)(dmap)(g) → Zn(C2H5)(dmap)*", "rev-vdW-DF2": -1.51, "r²SCAN+rVV10": -1.98, "optB88-vdW": -1.69, "RPBE": 0.15, "range": "2.13 eV, 160% of their mean size (0.47 eV without RPBE)", "signs": "differ, but only by RPBE's"}, "formation_energy_eV": {"reaction": "Zn(solid) + 7 CH4(g) + H2O(g) + NH3(g) → Zn(C2H5)(dmap)* + 8 H2(g)", "rev-vdW-DF2": 4.89, "r²SCAN+rVV10": 5.23, "optB88-vdW": 4.59, "RPBE": 7.84, "range": "3.25 eV, 58% of their mean size (0.64 eV without RPBE)", "signs": "agree"}, "desorption": {"about": "Whole, by detailed balance with an ideal gas, assuming that every collision sticks with no barrier, on 15 sites a nm². It may react sooner. The adsorbate's atoms vibrate harmonically on a rigid slab, with imaginary modes and those under 50 cm⁻¹ raised to that, which understates the entropy of what is loosely bound.", "°C": [200, 300, 400], "rev-vdW-DF2_zero_point_change_on_adsorbing_eV": -0.01, "free_energy_of_adsorption_at_10_Pa_eV": {"rev-vdW-DF2": [-0.13, 0.15, 0.43], "r²SCAN+rVV10": [-0.6, -0.32, -0.04], "optB88-vdW": [-0.3, -0.02, 0.25]}, "log10_rate_constant_per_s": {"rev-vdW-DF2": [2.4, 5.1, 6.9], "r²SCAN+rVV10": [-2.7, 0.9, 3.3], "optB88-vdW": [0.5, 3.5, 5.6], "range": [5.1, 4.2, 3.6]}, "unbound_at_this_structure_or_too_weakly_bound_for_a_rate_in": ["RPBE"]}, "in_rev-vdW-DF2": {"bonded": "Zn to 3 Cu; O to 1 Cu", "bonds_to_the_slab_Å": {"Zn1–Cu(s)": [2.58, 2.66, 2.9], "O15–Cu(s)": [2.02]}, "own_bonds_Å": {"Zn1–C2": 2.02, "C2–C5": 1.53, "C9–C13": 1.52, "Zn1–O15": 2.02, "C13–O15": 1.42, "C13–C16": 1.53, "Zn1–N19": 2.22, "C16–N19": 1.48, "N19–C20": 1.47, "N19–C24": 1.47}, "bader_charge_e": -0.07, "bader_charges_e": {"Zn1": 0.78, "C2": -0.25, "C5": 0.03, "C9": 0.01, "C13": 0.52, "O15": -1.08, "C16": 0.3, "N19": -0.97, "C20": 0.32, "C24": 0.29}, "work_function_eV": {"clean": 5.04, "with_it": 3.98}, "d_band_centre_of_the_bonded_atoms_when_clean_eV": -2.45, "largest_move_of_a_slab_atom_Å": 0.17, "wavenumbers_cm-1": "26 31 43 49 61 74 80 100 141 144 152 175 182 205 221 227 229 257 264 311 349 411 445 453 474 499 565 595 823 841 870 898 915 919 978 995 1014 1051 1065 1082 1100 1104 1154 1173 1188 1233 1259 1285 1304 1340 1351 1353 1381 1390 1410 1418 1424 1426 1429 1431 1435 1442 1448 1456 2749 2880 2882 2885 2898 2900 2912 2947 2951 2966 2974 2976 2978 2997 3005 3015 3040", "poses_and_their_eV_above_it_on_the_structures_mesh": [["Zn to 3 Cu; O to 1 Cu", 0.0], ["Zn to 3 Cu; O to 1 Cu", 0.02], ["Zn to 3 Cu; O to 2 Cu", 0.03], ["Zn to 3 Cu; O to 2 Cu", 0.05]], "structure_Å": "Zn1 0.00 0.00 2.22; C2 -1.58 -0.97 3.03; H3 -2.34 -1.22 2.27; H4 -2.06 -0.25 3.71; C5 -1.11 -2.23 3.75; H6 -0.67 -2.96 3.05; H7 -1.95 -2.75 4.25; H8 -0.35 -2.03 4.52; C9 3.86 -1.16 3.42; H10 4.41 -1.54 2.55; H11 3.39 -2.01 3.94; H12 4.60 -0.69 4.10; C13 2.81 -0.16 2.98; H14 3.32 0.68 2.44; O15 1.86 -0.77 2.12; C16 2.06 0.41 4.18; H17 1.64 -0.44 4.75; H18 2.75 0.97 4.85; N19 0.93 1.28 3.78; C20 -0.01 1.47 4.90; H21 0.48 1.98 5.75; H22 -0.86 2.08 4.57; H23 -0.38 0.49 5.24; C24 1.41 2.60 3.34; H25 2.11 2.49 2.50; H26 1.92 3.13 4.17; H27 0.56 3.21 2.99; Cu(s) -0.39 -1.17 -0.05; Cu(s) -1.61 1.06 0.05; Cu(s) 0.91 1.09 -0.03; Cu(s) 2.21 -1.15 0.17"}, "run_times": ["a search for a fragment's poses with the learned potential PET-MAD (127 atoms): 1,073 s on 16 vCPUs (AMD EPYC).", "relaxations with a learned potential, and not DFT (127 atoms): 37 s on one shared H100.", "rev-vdW-DF2 relaxation of a slab, 5 runs (100 to 127 atoms): 52 to 848 s each on 16 vCPUs (AMD EPYC, Intel Xeon).", "rev-vdW-DF2 single point on a slab, with a search for lower electronic states, 3 runs (100 to 127 atoms): 39 to 812 s each on 16 vCPUs (AMD EPYC, Intel Xeon).", "r²SCAN+rVV10 single point on a slab, with a search for lower electronic states, 2 runs (100 to 127 atoms): 264 to 376 s each on 16 vCPUs (AMD EPYC).", "optB88-vdW single point on a slab, with a search for lower electronic states, 2 runs (100 to 127 atoms): 129 to 194 s each on 16 vCPUs (Intel Xeon).", "RPBE single point on a slab, with a search for lower electronic states, 2 runs (100 to 127 atoms): 118 to 348 s each on 16 vCPUs (Intel Xeon).", "rev-vdW-DF2 force constants of an adsorbate by finite differences in the DFT code, 5 runs (127 atoms): 1,274 to 3,559 s each on 16 vCPUs (AMD EPYC, Intel Xeon)."]}